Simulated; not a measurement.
{"formula": "CoRh6Zn", "space_group": "C2/m", "property": "Bader charges", "method": {"name": "r²SCAN, with Bader's analysis of the density", "program": "our DFT code", "known_error": "In our tests on over 100 crystals, our DFT code's and VASP's mean charges of an element differed by 0.01 e in the median, and by about 0.3 e at most, in perchlorates, where our DFT code's match a calculation with all the electrons."}, "notes": ["Sites are numbered by element in the order of the structure's list, and are given only where an element's atoms differ by 0.05 e or more.", "A Bader charge is not an oxidation state: in a salt it's usually smaller, and in an alloy it also counts how the atoms share the space.", "Our own script averages the atoms' charges, and gives any maximum of the density on a bond between two like atoms of a non-metal or metalloid to those atoms.", "Electrons between the atoms, as in an electride, count as an atom's unless the density has a maximum there.", "The remaining notes are on the crystal's structure and ground state.", "r²SCAN puts the magnetic metals Cr, Fe and Co too low in energy beside many of their compounds, so one that has been made can seem unstable, most of all where that element is among its competing phases.", "r²SCAN can give a metal moments that are too large, or that the real one lacks, and can choose the wrong order."], "values": {"mean_charges_e": {"Co": 0.47, "Rh": -0.16, "Zn": 0.49}, "charges_of_unlike_sites_e": {"Rh1": -0.19, "Rh2": -0.16, "Rh3": -0.13}, "mean_basin_volumes_Å3": {"Co": 10.2, "Rh": 14.5, "Zn": 10.3}}, "structure": {"cell": {"a": 8.397, "b": 3.778, "c": 7.571, "beta": 116.82}, "sites": [["Co", "2a", 0, 0, 0], ["Rh", "4i", 0.2483, 0, 0.3729], ["Rh", "4i", 0.252, 0, 0.8777], ["Rh", "4i", 0.5, 0, 0.7534], ["Zn", "2c", 0, 0, 0.5]], "relaxed_in": "r²SCAN", "starting_structure": "a calculated one from the Alexandria database"}, "ground_state": {"method": "r²SCAN", "program": "our DFT code", "energy_above_hull_meV_per_atom": 26, "magnetic_order": "antiferromagnetic"}, "run_times": {"this_property": ["Our DFT code, r²SCAN single point with Bader charges (16 atoms, 507 k-points, spin-polarised): 80 s on 16 vCPUs (AMD EPYC)."]}}